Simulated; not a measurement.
{"formula": "Ni8ZnGe2", "space_group": "Immm", "property": "electric field gradients and quadrupole couplings", "method": {"name": "r²SCAN", "program": "our DFT code", "known_error": "In our tests on 74 crystals, 83 quadrupole couplings of various elements lay typically 10% from the measured ones, and within 25% four times in five, though small ones can be far off."}, "notes": ["The gradients are for atoms at rest. Vzz is the tensor's principal value of largest size. A coupling is the size of eQVzz/h, for the isotope's tabulated quadrupole moment Q (Stone, IAEA, INDC(NDS)-0833, 2021). A site's number counts its element's sites in the structure's order."], "caution": "Some of these results are doubtful; see the notes after them.", "structure": {"cell": {"a": 3.706, "b": 6.354, "c": 10.757}, "sites": [["Ni", "4g", 0, 0.2903, 0], ["Ni", "4i", 0, 0, 0.152], ["Ni", "8l", 0, 0.2288, 0.3384], ["Zn", "2b", 0, 0.5, 0.5], ["Ge", "4j", 0.5, 0, 0.3163]], "relaxed_in": "r²SCAN", "starting_structure": "a calculated one from the Alexandria database"}, "values": {"sites": {"Ni1": {"Vzz_1e21_V_per_m2": 1.46, "asymmetry": 0.15, "isotope": "61Ni", "quadrupole_coupling_size_MHz": 5.73, "highest_NQR_line_MHz": 2.87}, "Ni2": {"Vzz_1e21_V_per_m2": -1.48, "asymmetry": 0.07, "isotope": "61Ni", "quadrupole_coupling_size_MHz": 5.78, "highest_NQR_line_MHz": 2.89}, "Ni3": {"Vzz_1e21_V_per_m2": 2.2, "asymmetry": 0.06, "isotope": "61Ni", "quadrupole_coupling_size_MHz": 8.63, "highest_NQR_line_MHz": 4.32}, "Zn": {"Vzz_1e21_V_per_m2": 0.26, "asymmetry": 0.57, "Vzz_axis": "along c", "isotope": "67Zn", "quadrupole_coupling_size_MHz": 0.77, "highest_NQR_line_MHz": 0.219}, "Ge": {"Vzz_1e21_V_per_m2": -1.65, "asymmetry": 0.77, "isotope": "73Ge", "quadrupole_coupling_size_MHz": 7.8, "highest_NQR_line_MHz": 1.23}}}, "ground_state": {"method": "r²SCAN", "program": "our DFT code", "energy_above_hull_meV_per_atom": 65, "magnetic_order": "none"}, "notes_on_the_results": {"notes": ["The gradient at Ni1, Ni2 and Ni3 is less sure than the known error says. In our repeats of gradients over 0.3 × 10²¹ V/m² that passed our other checks, our DFT code's and VASP's sizes differed by over a quarter at 17 of 48 sites of Ni and 12 of 44 of Ir, against 4% of all others.", "At Ni1, Ni2, Ni3 and Ge, a coarser mesh of k-points may change the gradient by up to a quarter, or by 0.04 × 10²¹ V/m² where it is small."]}, "run_times": {"this_property": ["Our DFT code, r²SCAN single point with electric field gradients (11 atoms, 1,600 k-points): 17 s on 16 vCPUs (AMD EPYC).", "Our DFT code, r²SCAN single point with electric field gradients (11 atoms, 800 k-points): 1.8 min on 4 vCPUs (Intel Xeon).", "Together these used 12 vCPU-minutes."]}}